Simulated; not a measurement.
{"material": "K on 4H-SiC(000-1)", "family": "contacts to silicon carbide", "design": {"semiconductor": "4H-SiC", "face": "(000-1)", "contact": "K"}, "name": "K on 4H-SiC(000-1)", "semiconductor": "4H-SiC", "semiconductor_face": "(000-1)", "contact": "K", "contact_structure": "bcc", "contact_space_group": "Im-3m", "spin": "none, so any magnetic order is left out", "terminating_element": null, "segregated_element": null, "method": "Periodic cells of alternating semiconductor and contact, each with two interfaces and its own orientation of the contact, which takes the strain. The learned potential PET-MAD chose each cell's endings and arrangement. Our DFT code then relaxed all but the semiconductor's middle in r²SCAN (PAW, 480 eV). A barrier joins r²SCAN's Fermi level to the bulk's HSE06 band edges through the electrostatic potential in that middle, with spin–orbit coupling in the valence edge. It is the named face's, and the interface energy is the mean of that face's and the opposite one's. The interface energy is against the bulk semiconductor and the strained contact, whose strain energy is the learned potential's, at the chemical potentials given, which are in the middle of any range that is left free, and against the pure element for any added atoms. That with no reservoir has each cell at the potentials that favour it least, of those that the two crystals allow. A relaxation has settled once its forces are under 0.12 eV/Å and the next step promises under 0.03 eV, or once they are under 0.35 eV/Å and two steps have gained under 0.03 eV.", "check_against_measurements": {"summary": "This method failed its comparison with measurements on such contacts. Against 8 published barriers of cleanly laid or reacted contacts on bare 6H-SiC, it was 0.39 eV off (root mean square), and 0.18 eV too high on average. Seven more, on oxygen-covered 3C-SiC, were 0.71 eV too low. Over all 15, the difference between two contacts was 0.51 eV off, which is worse than the 0.41 eV of predicting none, and had the right sign in only 12 of 23 pairs that differ by 0.2 eV or more. Most compounds, and interface energies, are unchecked. The calculated gaps are 0.11 to 0.14 eV under the measured ones in Hara's thesis (Kyoto University). So these values are this method's, and aren't known to be a real contact's.", "properties": {}}, "notes": ["with one cell, the barrier is that of the arrangement found, and another search could give a different one", "on this polar face the barrier is rough, as the potential's slope in the semiconductor's middle is followed in a straight line to the face", "every interface is clean and at 0 K; the search lets the outer 3 to 4 Å of each crystal mix, which for a reactive metal can take up most or all of the contact, as that may be only 11 Å thick", "the search is short and can miss the lowest arrangement, and the barriers have no image lowering or band bending", "the k-mesh is shifted to leave out the zone's centre, so states at a band's very edge aren't sampled; a negative barrier means that the Fermi level lies in the band, and its size is rough", "VASP supplied the band edges' small steps from the k-mesh to the true extrema, and the spin–orbit shift", "the search could add or remove outer atoms, so the element that meets the contact needn't be the one that usually ends this face"], "caution": "Some of these results are doubtful; see the notes after them.", "electron_barrier_eV": 3.09, "hole_barrier_eV": 0.05, "hse06_band_gap_eV": 3.14, "interface_energy_J_per_m2": 2.16, "interface_energy_with_no_reservoir_J_per_m2": 2.39, "values_are": "means over the cells", "cells_without_a_result": 0, "barrier_standard_error_eV": 0.27, "barrier_standard_error_is": "from the 0.27 eV by which such a contact's cells usually scatter", "chemical_potentials_against_the_elements_eV": {"Si": -0.36, "C": -0.36, "K": 0.0}, "cells": [{"contact_face": "(211)", "contact_strains_percent": [5.8, -0.3], "area_angstrom2": 73.7, "formula": "C72K15Si78", "electron_barrier_eV": 3.09, "hole_barrier_eV": 0.05, "interface_energy_J_per_m2": 2.16, "rough_electron_barrier_at_the_opposite_face_eV": 0.94, "k_mesh": [4, 4, 1], "largest_force_eV_per_angstrom": 0.267, "relaxation_settled": true, "thickest_mixed_layer_angstrom": 0.0, "contact_atoms": 15, "contact_atoms_over_3.6_angstrom_from_the_semiconductors": 6, "structure_from_the_learned_potential": {"lattice_angstrom": [[9.227, 0.0, 0.0], [4.614, 7.991, 0.0], [-4.131, -1.291, 34.577]], "species": ["K", "K", "K", "K", "Si", "Si", "Si", "Si", "Si", "Si", "Si", "Si", "Si", "Si", "Si", "C", "C", "C", "C", "C", "C", "C", "C", "C", "Si", "Si", "Si", "Si", "Si", "Si", "Si", "Si", "Si", "C", "C", "C", "C", "C", "C", "C", "C", "C", "Si", "Si", "Si", "Si", "Si", "Si", "Si", "Si", "Si", "C", "C", "C", "C", "C", "C", "C", "C", "C", "Si", "Si", "Si", "Si", "Si", "Si", "Si", "Si", "Si", "C", "C", "C", "C", "C", "C", "C", "C", "C", "Si", "Si", "Si", "Si", "Si", "Si", "Si", "Si", "Si", "C", "C", "C", "C", "C", "C", "C", "C", "C", "Si", "Si", "Si", "Si", "Si", "Si", "Si", "Si", "Si", "C", "C", "C", "C", "C", "C", "C", "C", "C", "Si", "Si", "Si", "Si", "Si", "Si", "Si", "Si", "Si", "C", "C", "C", "C", "C", "C", "C", "C", "C", "Si", "Si", "Si", "Si", "Si", "Si", "Si", "Si", "Si", "C", "C", "C", "C", "C", "C", "C", "C", "C", "Si", "Si", "Si", "Si", "K", "K", "K", "K", "K", "K", "K", "K", "K", "K", "K"], "cartesian_positions_angstrom": [[4.291, 0.593, -13.329], [12.065, 6.589, -13.406], [9.56, 2.226, -13.386], [6.242, 3.982, -13.329], [6.113, 7.116, -12.316], [3.065, 3.561, -12.25], [10.784, 7.976, -10.514], [7.717, 2.666, -10.516], [7.585, 7.936, -10.396], [6.151, 5.451, -10.397], [4.68, 7.956, -10.398], [4.524, 2.719, -10.378], [9.216, 5.337, -10.471], [3.078, 5.221, -10.302], [1.638, 2.72, -10.301], [4.575, 0.88, -9.909], [6.142, 3.593, -9.911], [7.712, 0.882, -9.862], [10.769, 6.2, -9.82], [9.249, 3.56, -9.821], [1.537, 0.928, -9.715], [4.583, 6.2, -9.714], [7.706, 6.209, -9.709], [3.097, 3.544, -9.516], [7.695, 0.887, -7.94], [4.599, 0.886, -7.937], [6.148, 3.57, -7.939], [10.767, 6.216, -7.904], [9.231, 3.557, -7.903], [1.538, 0.901, -7.838], [4.603, 6.214, -7.839], [7.696, 6.215, -7.853], [3.083, 3.552, -7.714], [6.146, 1.782, -7.336], [9.238, 7.114, -7.276], [7.687, 4.429, -7.276], [12.293, 7.115, -7.263], [9.214, 1.783, -7.268], [6.146, 7.107, -7.245], [10.746, 4.455, -7.225], [3.085, 1.754, -7.211], [4.64, 4.447, -7.21], [6.15, 1.779, -5.391], [7.687, 4.434, -5.367], [9.233, 7.112, -5.366], [9.22, 1.78, -5.363], [10.752, 4.449, -5.338], [12.296, 7.112, -5.36], [3.082, 1.763, -5.33], [4.631, 4.444, -5.329], [6.15, 7.106, -5.35], [7.682, 0.895, -4.735], [9.22, 3.552, -4.721], [10.763, 6.223, -4.72], [1.532, 0.889, -4.72], [3.076, 3.554, -4.723], [4.61, 6.223, -4.72], [4.624, 0.889, -4.725], [6.158, 3.544, -4.724], [7.693, 6.216, -4.734], [7.69, 0.888, -2.832], [9.227, 3.552, -2.832], [10.765, 6.215, -2.832], [1.538, 0.888, -2.832], [3.076, 3.552, -2.832], [4.614, 6.215, -2.832], [4.614, 0.888, -2.832], [6.152, 3.552, -2.832], [7.69, 6.215, -2.832], [0.0, 0.0, -2.209], [1.538, 2.664, -2.209], [3.076, 5.327, -2.209], [3.076, 0.0, -2.209], [4.614, 2.664, -2.209], [6.152, 5.327, -2.209], [6.152, 0.0, -2.209], [7.69, 2.664, -2.209], [9.227, 5.327, -2.209], [0.0, 0.0, -0.315], [1.538, 2.664, -0.315], [3.076, 5.327, -0.315], [3.076, 0.0, -0.315], [4.614, 2.664, -0.315], [6.152, 5.327, -0.315], [6.152, 0.0, -0.315], [7.69, 2.664, -0.315], [9.227, 5.327, -0.315], [7.69, 0.888, 0.315], [9.227, 3.552, 0.315], [10.765, 6.215, 0.315], [1.538, 0.888, 0.315], [3.076, 3.552, 0.315], [4.614, 6.215, 0.315], [4.614, 0.888, 0.315], [6.152, 3.552, 0.315], [7.69, 6.215, 0.315], [7.69, 0.888, 2.203], [9.227, 3.552, 2.203], [10.765, 6.215, 2.203], [1.538, 0.888, 2.203], [3.076, 3.552, 2.203], [4.614, 6.215, 2.203], [4.614, 0.888, 2.203], [6.152, 3.552, 2.203], [7.69, 6.215, 2.203], [6.152, 1.776, 2.826], [7.69, 4.44, 2.826], [9.227, 7.103, 2.826], [9.227, 1.776, 2.826], [10.765, 4.44, 2.826], [12.303, 7.103, 2.826], [3.076, 1.776, 2.826], [4.614, 4.44, 2.826], [6.152, 7.103, 2.826], [6.138, 1.782, 4.728], [7.684, 4.446, 4.74], [9.228, 7.103, 4.746], [9.236, 1.785, 4.732], [10.765, 4.451, 4.754], [12.301, 7.09, 4.729], [3.081, 1.776, 4.755], [4.598, 4.434, 4.751], [6.149, 7.098, 4.741], [7.685, 0.887, 5.307], [9.23, 3.552, 5.349], [10.769, 6.234, 5.364], [1.536, 0.894, 5.351], [3.052, 3.542, 5.382], [4.606, 6.214, 5.337], [4.627, 0.884, 5.362], [6.145, 3.549, 5.332], [7.689, 6.217, 5.323], [7.693, 0.894, 7.174], [9.226, 3.625, 7.277], [6.094, 3.579, 7.282], [1.594, 0.853, 7.279], [7.695, 6.22, 7.284], [4.607, 6.152, 7.287], [4.589, 0.91, 7.329], [10.774, 6.187, 7.33], [3.089, 3.562, 7.379], [7.684, 2.669, 7.758], [4.609, 7.986, 7.766], [7.7, 7.982, 7.851], [6.158, 5.331, 7.818], [9.225, 5.348, 7.85], [4.611, 2.665, 7.872], [3.076, 5.326, 7.875], [6.206, 0.036, 7.943], [10.705, 2.632, 7.982], [7.763, 2.457, 9.587], [9.084, 0.163, 9.6], [6.648, 0.303, 9.805], [10.174, 2.334, 9.832], [4.756, 4.505, 10.092], [7.577, 6.124, 10.199], [3.777, 1.35, 10.291], [10.79, 5.282, 10.285], [8.416, 1.31, 12.413], [10.017, 7.543, 14.161], [2.13, 3.153, 14.236], [5.972, 5.182, 14.754], [7.956, 2.301, 17.694], [11.538, 5.636, 18.193], [2.81, 0.197, 17.477]]}, "structure_relaxed_in_r2scan": {"lattice_angstrom": [[9.227, 0.0, 0.0], [4.614, 7.991, 0.0], [-4.134, -1.289, 34.685]], "species": ["K", "K", "K", "K", "Si", "Si", "Si", "Si", "Si", "Si", "Si", "Si", "Si", "Si", "Si", "C", "C", "C", "C", "C", "C", "C", "C", "C", "Si", "Si", "Si", "Si", "Si", "Si", "Si", "Si", "Si", "C", "C", "C", "C", "C", "C", "C", "C", "C", "Si", "Si", "Si", "Si", "Si", "Si", "Si", "Si", "Si", "C", "C", "C", "C", "C", "C", "C", "C", "C", "Si", "Si", "Si", "Si", "Si", "Si", "Si", "Si", "Si", "C", "C", "C", "C", "C", "C", "C", "C", "C", "Si", "Si", "Si", "Si", "Si", "Si", "Si", "Si", "Si", "C", "C", "C", "C", "C", "C", "C", "C", "C", "Si", "Si", "Si", "Si", "Si", "Si", "Si", "Si", "Si", "C", "C", "C", "C", "C", "C", "C", "C", "C", "Si", "Si", "Si", "Si", "Si", "Si", "Si", "Si", "Si", "C", "C", "C", "C", "C", "C", "C", "C", "C", "Si", "Si", "Si", "Si", "Si", "Si", "Si", "Si", "Si", "C", "C", "C", "C", "C", "C", "C", "C", "C", "Si", "Si", "Si", "Si", "K", "K", "K", "K", "K", "K", "K", "K", "K", "K", "K"], "cartesian_positions_angstrom": [[4.311, 0.682, -13.394], [12.194, 6.634, -13.48], [9.562, 2.081, -13.437], [6.165, 3.885, -13.364], [6.175, 7.085, -12.296], [3.035, 3.57, -12.265], [10.792, 7.995, -10.646], [7.697, 2.64, -10.637], [7.593, 7.956, -10.42], [6.132, 5.43, -10.418], [4.681, 7.951, -10.412], [4.513, 2.72, -10.414], [9.239, 5.32, -10.06], [3.084, 5.204, -10.338], [1.649, 2.717, -10.335], [4.581, 0.88, -9.927], [6.14, 3.585, -9.927], [7.716, 0.872, -9.876], [10.783, 6.209, -9.832], [9.24, 3.537, -9.827], [1.538, 0.927, -9.726], [4.577, 6.196, -9.724], [7.706, 6.206, -9.728], [3.096, 3.54, -9.517], [7.696, 0.885, -7.965], [4.6, 0.888, -7.958], [6.144, 3.563, -7.958], [10.776, 6.217, -7.869], [9.231, 3.54, -7.867], [1.54, 0.909, -7.848], [4.595, 6.204, -7.848], [7.691, 6.214, -7.821], [3.087, 3.545, -7.721], [6.148, 1.778, -7.346], [9.236, 7.116, -7.274], [7.683, 4.426, -7.273], [12.297, 7.114, -7.264], [9.215, 1.775, -7.263], [6.144, 7.107, -7.26], [10.752, 4.447, -7.214], [3.087, 1.751, -7.214], [4.641, 4.443, -7.214], [6.151, 1.776, -5.394], [7.685, 4.43, -5.357], [9.234, 7.113, -5.358], [9.22, 1.776, -5.357], [10.757, 4.445, -5.329], [12.299, 7.111, -5.358], [3.082, 1.76, -5.334], [4.63, 4.442, -5.334], [6.148, 7.106, -5.35], [7.684, 0.891, -4.741], [9.222, 3.549, -4.726], [10.765, 6.221, -4.726], [1.532, 0.887, -4.727], [3.079, 3.55, -4.727], [4.611, 6.221, -4.727], [4.624, 0.889, -4.731], [6.156, 3.542, -4.73], [7.691, 6.215, -4.742], [7.69, 0.888, -2.832], [9.227, 3.552, -2.832], [10.765, 6.215, -2.832], [1.538, 0.888, -2.832], [3.076, 3.552, -2.832], [4.614, 6.215, -2.832], [4.614, 0.888, -2.832], [6.152, 3.552, -2.832], [7.69, 6.215, -2.832], [0.0, 0.0, -2.209], [1.538, 2.664, -2.209], [3.076, 5.327, -2.209], [3.076, 0.0, -2.209], [4.614, 2.664, -2.209], [6.152, 5.327, -2.209], [6.152, 0.0, -2.209], [7.69, 2.664, -2.209], [9.227, 5.327, -2.209], [0.0, 0.0, -0.315], [1.538, 2.664, -0.315], [3.076, 5.327, -0.315], [3.076, 0.0, -0.315], [4.614, 2.664, -0.315], [6.152, 5.327, -0.315], [6.152, 0.0, -0.315], [7.69, 2.664, -0.315], [9.227, 5.327, -0.315], [7.69, 0.888, 0.315], [9.227, 3.552, 0.315], [10.765, 6.215, 0.315], [1.538, 0.888, 0.315], [3.076, 3.552, 0.315], [4.614, 6.215, 0.315], [4.614, 0.888, 0.315], [6.152, 3.552, 0.315], [7.69, 6.215, 0.315], [7.69, 0.888, 2.203], [9.227, 3.552, 2.203], [10.765, 6.215, 2.203], [1.538, 0.888, 2.203], [3.076, 3.552, 2.203], [4.614, 6.215, 2.203], [4.614, 0.888, 2.203], [6.152, 3.552, 2.203], [7.69, 6.215, 2.203], [6.152, 1.776, 2.826], [7.69, 4.44, 2.826], [9.227, 7.103, 2.826], [9.227, 1.776, 2.826], [10.765, 4.44, 2.826], [12.303, 7.103, 2.826], [3.076, 1.776, 2.826], [4.614, 4.44, 2.826], [6.152, 7.103, 2.826], [6.144, 1.779, 4.72], [7.689, 4.435, 4.734], [9.232, 7.106, 4.74], [9.237, 1.781, 4.721], [10.768, 4.448, 4.746], [12.302, 7.095, 4.72], [3.085, 1.773, 4.746], [4.606, 4.435, 4.741], [6.147, 7.105, 4.734], [7.687, 0.886, 5.3], [9.236, 3.548, 5.346], [10.768, 6.231, 5.357], [1.54, 0.896, 5.346], [3.063, 3.544, 5.38], [4.609, 6.215, 5.329], [4.628, 0.882, 5.359], [6.149, 3.547, 5.33], [7.688, 6.214, 5.323], [7.692, 0.889, 7.158], [9.225, 3.598, 7.254], [6.116, 3.563, 7.256], [1.579, 0.863, 7.254], [7.698, 6.221, 7.278], [4.606, 6.178, 7.253], [4.606, 0.897, 7.304], [10.771, 6.204, 7.3], [3.074, 3.55, 7.361], [7.688, 2.66, 7.77], [4.611, 7.991, 7.766], [7.701, 7.985, 7.823], [6.154, 5.329, 7.787], [9.227, 5.341, 7.819], [4.613, 2.657, 7.839], [3.071, 5.33, 7.837], [6.202, 0.028, 7.924], [10.71, 2.632, 7.97], [7.755, 2.47, 9.612], [9.096, 0.145, 9.605], [6.662, 0.291, 9.788], [10.18, 2.322, 9.819], [4.713, 4.496, 10.043], [7.547, 6.135, 10.193], [3.8, 1.348, 10.288], [10.756, 5.276, 10.265], [8.445, 1.272, 12.423], [10.09, 7.603, 13.993], [2.123, 3.104, 13.897], [5.926, 5.198, 14.757], [7.658, 2.391, 17.677], [11.839, 5.494, 18.108], [2.829, 0.36, 17.36]]}}], "notes_on_the_results": {"notes": ["at hole barriers under 0.48 eV the Fermi level is inside r²SCAN's own valence band, whose holes may hold the barrier up", "the search could add or remove atoms at the chemical potentials given, as if from a reservoir, and the interface energy includes what that gained; had the two crystals been their only source, with pure elements left over, the same cells would give 2.39 J/m², or less if those elements reacted in turn", "in cell 1 the thin contact has sheared, changed its structure or lost its order, as most atoms in its middle have left its crystal's sites, and the interface energy includes what that gained"]}, "run_times": ["structure search with the learned potential PET-MAD, 2 runs (119 to 165 atoms): 629 to 869 s each on 16 vCPUs (AMD EPYC, Intel Xeon).", "r²SCAN relaxation in our DFT code (165 atoms): 384 s on 16 vCPUs (AMD EPYC).", "r²SCAN single point in our DFT code (165 atoms): 374 s on 16 vCPUs (AMD EPYC)."]}